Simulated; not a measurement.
{"formula": "Li3Al2", "space_group": "R-3m", "property": "surface energy and work function", "of": {"face": "(0 0 0 1)", "terminations": ["Li, with Al at 0.95 Å beneath it as cut", "Li, with Li at 0.99 Å and Al at 1.94 Å beneath it as cut"]}, "method": {"name": "r²SCAN on a slab", "program": "dft", "known_error": "In our r²SCAN tests, work functions were 0.2 eV too low on average and up to 0.7 (37 faces of 16 crystals), and five elements' mean surface energies within 21% of measurement; compounds' are untested."}, "notes": ["The surface stress is rough: in our test on one face of a metal, it went from 0.8 to 1.9 N/m with the mesh and the thickness.", "The cut breaks 35.0 Li–Al (2.78 to 3.22 Å) and 35.0 Li–Li (2.75 to 3.24 Å) bonds per nm², for the two new faces together.", "The slab's two sides differ, so its energy and stress are their means, and any pair of numbers is in the order of the terminations.", "The slab is bare and stoichiometric. A learned potential (PET-OMat) chose its cut and starting positions, from which r²SCAN relaxed it, with its middle held. A reconstruction may have been missed, and no other thickness was tried."], "values": {"mean_surface_energy_J_per_m2": 0.67, "work_function_eV": [2.67, 2.88], "mean_tensile_surface_stress_averaged_over_directions_N_per_m": 0.3, "outer_atoms_move_out_from_slab_middle_A": [{"Li": 0.1}, {"Li": -0.06}]}, "structure": {"cell": {"a": 4.45, "c": 14.153}, "sites": [["Li", "3a", 0, 0, 0], ["Li", "6c", 0, 0, 0.4032], ["Al", "6c", 0, 0, 0.1961]], "relaxed_in": "r²SCAN", "starting_structure": "a calculated one from the Materials Project", "slab": {"atoms": 15, "thickness_A": 14.2, "surface_cell": {"a": 4.45, "b": 4.45, "gamma": 120.0}}}, "ground_state": {"method": "r²SCAN", "program": "dft", "energy_above_hull_meV_per_atom": 0, "magnetic_order": "none"}, "notes_on_the_results": {"notes": ["Another cut of this face gives 0.73 J/m²."]}, "run_times": {"this_property": ["The learned potential PET-OMat, first guess at the structure, which DFT may not use (5 atoms): 8 s on 4 vCPUs (AMD EPYC).", "The learned potential PET-OMat, screening and relaxations of candidate slabs, 3 runs (at most 112 atoms): from 58 s (1 face) to 2.8 min (15 faces) on 16 vCPUs (AMD EPYC), summing to 4.8 min.", "r²SCAN relaxation in a fixed cell, 5 runs (cell with vacuum): from 9 s (15 atoms, 81 k-points, 4 steps) to 40 s (50 atoms, 35 k-points, 4 steps) on 16 vCPUs (AMD EPYC), summing to 1.7 min.", "r²SCAN single point, 4 runs: from 18 s (15 atoms, 169 k-points, cell with vacuum) to 45 s (5 atoms, 3,042 k-points) on 4 vCPUs (AMD EPYC), summing to 2.1 min.", "r²SCAN single point, 6 runs: from 14 s (20 atoms, 169 k-points, cell with vacuum) to 75 s (50 atoms, 77 k-points, cell with vacuum) on 16 vCPUs (AMD EPYC), summing to 2.7 min.", "Together these used 2.6 vCPU-hours.", "These runs were for 5 cuts of its faces together."]}}